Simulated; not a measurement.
{"formula": "CsRb(SeH)2", "space_group": "Pm", "property": "electric field gradients and quadrupole couplings", "method": {"name": "r²SCAN+rVV10", "program": "dft", "known_error": "In our tests on 74 crystals, 83 quadrupole couplings of various elements lay typically 10% from the measured ones, and within 25% four times in five, though small ones can be far off."}, "notes": ["The gradients are for atoms at rest. Vzz is the tensor's principal value of largest size. A coupling is the size of eQVzz/h, for the isotope's tabulated quadrupole moment Q (Stone, IAEA, INDC(NDS)-0833, 2021). A site's number counts its element's sites in the structure's order.", "Our tests had no ²H.", "The remaining notes are on the crystal's structure and ground state.", "The gap in r²SCAN+rVV10 is typically 20 to 30% too narrow, by our tests."], "structure": {"cell": {"a": 4.628, "b": 5.593, "c": 7.26, "beta": 103.45}, "sites": [["Cs", "1a", 0, 0, 0], ["Rb", "1b", 0.4912, 0.5, 0.5119], ["H", "1a", 0.708, 0, 0.3634], ["H", "1b", 0.7975, 0.5, 0.1401], ["Se", "1a", 0.9942, 0, 0.5036], ["Se", "1b", 0.4977, 0.5, 0.0151]], "relaxed_in": "r²SCAN+rVV10", "starting_structure": "a calculated one from the Open Quantum Materials Database"}, "values": {"sites": {"Cs": {"Vzz_1e21_V_per_m2": 3.22, "asymmetry": 0.02, "isotope": "133Cs", "quadrupole_coupling_size_MHz": 0.267, "highest_NQR_line_MHz": 0.057}, "Rb": {"Vzz_1e21_V_per_m2": 1.42, "asymmetry": 0.09, "Vzz_axis": "at 82° to the line to its nearest atom, an H", "isotope": "87Rb", "quadrupole_coupling_size_MHz": 4.59, "highest_NQR_line_MHz": 2.3}, "H1": {"Vzz_1e21_V_per_m2": 1.81, "asymmetry": 0.0, "isotope": "2H", "quadrupole_coupling_size_MHz": 0.125, "highest_NQR_line_MHz": 0.094}, "H2": {"Vzz_1e21_V_per_m2": 1.8, "asymmetry": 0.01, "isotope": "2H", "quadrupole_coupling_size_MHz": 0.125, "highest_NQR_line_MHz": 0.094}, "Se1": {"Vzz_1e21_V_per_m2": 45.3, "asymmetry": 0.09}, "Se2": {"Vzz_1e21_V_per_m2": 45.9, "asymmetry": 0.09}}}, "ground_state": {"method": "r²SCAN+rVV10", "program": "dft", "energy_above_hull_meV_per_atom": 34, "magnetic_order": "none"}, "run_times": {"this_property": ["r²SCAN+rVV10 single point with electric field gradients (6 atoms, 216 k-points): 31 s on 4 vCPUs (Intel Xeon)."]}}